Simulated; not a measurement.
{"film": "amorphous SiO₂ of low density", "gas": "NH₃", "method": "Plane-wave PAW DFT in VASP 6.6.1, at Γ, in fixed periodic cells with one neutral molecule or atom of the gas. The learned potential PET-MAD-S 1.6, with D3, proposed the sites and paths, and chose the optimiser's steps. Any structure here was then relaxed on r²SCAN+rVV10's own forces, with a cutoff of 400 eV and VASP's standard PAW datasets for most non-metals. Those settings also gave the vibrations, and leave multiple bonds such as N₂'s about 1% too long. Energies are single points at those structures, with more accurate datasets and a cutoff of 600 eV, in r²SCAN+rVV10, rev-vdW-DF2, PBE0-D3(BJ) and r²SCAN. The last lacks long-range dispersion, and any of them may prefer another site or path than the first's. Spin is assumed to be absent. Energies have no zero-point or thermal term, unless they say so.", "cells": "The film is modelled by 5 periodic cells, with no surface, which were chosen from 12 for a low energy and a wide gap. Each was built from chosen groups, with no dangling bond, by Wooten, Winer and Weaire's bond switching on our own rough springs, at a chosen 1.8 g/cm³, so its chemistry is assumed, and a deposited film has more defects. The learned potential PET-MAD-S 1.6 then relaxed each, with or without a brief anneal, and kept whichever of 60 or more local disturbances lowered it, and r²SCAN+rVV10 relaxed it to zero stress. This case tried 5 of them, with their atoms relaxed again in VASP.", "check_against_measurements": "This case has no verdict of its own. r²SCAN+rVV10's medians, with zero-point energy, were compared with measurements by marks that were set beforehand. For He, Ne, H₂, O₂, Ar and N₂ in plain, melt-quenched amorphous SiO₂ they're 0.07 eV from silica glass's heats of solution on average, and five bind too strongly. That passes the mark of 0.1 eV, but is 64% of their mean size, so it shows little more than that they're small. SiO₂ of ordinary density that was built by bond switching does the same.", "known_errors": "These are in r²SCAN+rVV10, with percentages of the values' mean size. A case's cells scatter by 0.12 eV (33%) on average, as a standard deviation, so a median of five is itself rough. In cells of 22 films, nearly all of light elements, eight k-points, relaxing at the final settings, or single points in a second code (our DFT code) each moved the value by at most 0.006 eV (under 2%) on average, as did eight copies of the cell with one molecule, in the learned potential. A harder search from another seed found a site more than 0.05 eV lower in 1 of 30 cells, by 0.38 eV (57% of that one).", "film_alone": {"atoms_in_a_cell": {"Si": 36, "O": 72}, "density_g_per_cm3": 1.95, "median_gap_at_Γ_eV": {"r²SCAN+rVV10": 6.31, "rev-vdW-DF2": 5.48, "PBE0-D3(BJ)": 8.24, "r²SCAN": 6.42}}, "definitions": "A cell's energy of solution is that of moving one molecule or atom from the vacuum to the lowest site found in that cell, and is negative where it binds. The gas has to stay whole, with no new covalent bond, though it may bind to a metal's ion, and H₂O, NH₃, HF and H₂ to any cation. The potential relaxed it from dozens of starts in each cell, and r²SCAN+rVV10 from the lowest few of those. A real film also has rare sites that cells so small lack, which could hold the first of a gas more tightly. The gas's vibrations are harmonic, with the film held. One whose force constant is negative or under 0.05 eV/Å² is listed as soft, and is raised to that wherever it's used. The film's strain energy is that of its atoms as they stand, with the gas taken away, minus the relaxed film's. Two of the film's atoms count as bonded up to 0.33 Å beyond their covalent radii's sum, but not a metal to a metal, Si or Ge, nor two cations that only share an edge. A bond is listed as broken or made only if their distance also changes by more than 0.5 Å.", "cells_with_a_value": 5, "free_gas_in_r²SCAN+rVV10": {"bonds_Å": [1.017, 1.017, 1.018], "wavenumbers_per_cm": [1030, 1650, 1650, 3460, 3580, 3580]}, "median_energy_of_solution_eV": {"r²SCAN+rVV10": -0.77, "rev-vdW-DF2": -0.73, "PBE0-D3(BJ)": -0.75, "r²SCAN": -0.55}, "methods_with_dispersion_agree": {"on_the_sign": true, "spread_eV": 0.04, "as_a_percent_of_r²SCAN+rVV10's": 5}, "r²SCAN+rVV10's_median_with_the_gas's_zero-point_energy_eV": -0.61, "by_cell": {"cell 1": {"energy_above_the_free_gas_eV": {"r²SCAN+rVV10": -0.68, "rev-vdW-DF2": -0.62, "PBE0-D3(BJ)": -0.69, "r²SCAN": -0.48}, "r²SCAN+rVV10": {"zero-point_energy_above_the_free_gas's_eV": 0.17, "gas's_wavenumbers_per_cm": [210, 250, 290, 370, 760, 790, 1300, 1620, 1650, 3380, 3490, 3540], "gas's_bonds_Å": [1.02, 1.021, 1.025], "nearest_contacts_Å": "H···O 1.94, N···Si 2.02, N···O 2.48, N···O 2.50, N···O 2.51, H···Si 3.00", "gas's_Bader_charge": 0.07, "from_its_centre_to_the_untouched_film's_nearest_atom_Å": 2.32, "film's_largest_move_Å": "O 0.29", "film's_strain_energy_eV": 1.11, "film's_bonds_changed": "none", "gas's_atoms_from_its_centre_Å": "N -0.05 0.04 -0.01; H -0.19 -0.54 0.82; H 0.12 -0.59 -0.80; H 0.79 0.61 0.14", "film's_atoms_within_4_Å_of_that_centre": "Si -1.68 1.19 -0.33; O -2.50 -0.24 -0.31; O -1.36 1.80 1.19; O -0.91 1.68 -1.71; O 1.90 2.17 0.36; O 1.51 2.43 -2.28; Si 0.00 2.28 -2.88; O 3.10 -0.25 -2.00; Si -3.48 -1.33 0.34; O -3.02 2.19 -0.61; O -2.85 -1.83 1.73; Si 2.52 2.74 -1.06; O 1.16 2.26 2.98; Si 1.75 3.08 1.71"}}, "cell 2": {"energy_above_the_free_gas_eV": {"r²SCAN+rVV10": -1.0, "rev-vdW-DF2": -1.0, "PBE0-D3(BJ)": -0.98, "r²SCAN": -0.82}, "r²SCAN+rVV10": {"zero-point_energy_above_the_free_gas's_eV": 0.16, "gas's_wavenumbers_per_cm": [170, 200, 220, 380, 750, 770, 1310, 1630, 1630, 3420, 3520, 3530], "gas's_bonds_Å": [1.021, 1.022, 1.022], "nearest_contacts_Å": "N···Si 2.00, N···O 2.46, N···O 2.50, N···O 2.52, H···O 2.62, H···O 3.29", "gas's_Bader_charge": 0.07, "from_its_centre_to_the_untouched_film's_nearest_atom_Å": 2.45, "film's_largest_move_Å": "Si 0.40", "film's_strain_energy_eV": 1.05, "film's_bonds_changed": "none", "gas's_atoms_from_its_centre_Å": "N 0.01 -0.04 -0.05; H -0.94 -0.10 0.32; H 0.66 -0.25 0.71; H 0.17 0.93 -0.33", "film's_atoms_within_4_Å_of_that_centre": "Si 0.28 -1.29 -1.59; O 1.83 -0.70 -1.57; O -0.99 -0.50 -2.30; O -0.22 -2.49 -0.57; O -3.35 0.45 1.20; O -2.20 2.91 0.79; O 0.66 -2.33 -2.89; O 3.73 1.09 0.65"}}, "cell 3": {"energy_above_the_free_gas_eV": {"r²SCAN+rVV10": -0.82, "rev-vdW-DF2": -0.73, "PBE0-D3(BJ)": -0.82, "r²SCAN": -0.65}, "r²SCAN+rVV10": {"zero-point_energy_above_the_free_gas's_eV": 0.17, "gas's_wavenumbers_per_cm": [200, 210, 220, 420, 750, 770, 1330, 1630, 1640, 3430, 3530, 3540], "gas's_bonds_Å": [1.021, 1.021, 1.022], "nearest_contacts_Å": "N···Si 1.98, H···O 2.30, H···O 2.30, N···O 2.44, N···O 2.49, N···O 2.50", "gas's_Bader_charge": 0.07, "from_its_centre_to_the_untouched_film's_nearest_atom_Å": 2.39, "film's_largest_move_Å": "Si 0.34", "film's_strain_energy_eV": 1.12, "film's_bonds_changed": "none", "gas's_atoms_from_its_centre_Å": "N -0.01 0.04 -0.05; H -0.48 0.38 0.79; H -0.42 -0.86 -0.27; H 0.97 -0.13 0.20", "film's_atoms_within_4_Å_of_that_centre": "Si -0.08 1.34 -1.55; O 0.69 2.34 -0.45; O -1.74 1.02 -1.55; O 0.88 0.28 -2.38; O -1.34 -0.79 2.57; O -0.66 -2.76 1.01; Si -1.04 -2.38 2.54; O -0.08 -2.04 -3.06; O -0.15 2.47 -2.80; Si 0.58 -0.67 -3.63; O 1.49 -3.31 -1.40"}}, "cell 4": {"energy_above_the_free_gas_eV": {"r²SCAN+rVV10": -0.77, "rev-vdW-DF2": -0.7, "PBE0-D3(BJ)": -0.75, "r²SCAN": -0.55}, "r²SCAN+rVV10": {"zero-point_energy_above_the_free_gas's_eV": 0.16, "gas's_wavenumbers_per_cm": [120, 180, 300, 480, 750, 830, 1340, 1600, 1630, 3380, 3470, 3510], "gas's_bonds_Å": [1.022, 1.023, 1.027], "nearest_contacts_Å": "N···Si 1.90, H···O 2.19, H···O 2.24, N···O 2.47, H···O 2.48, H···O 2.53", "gas's_Bader_charge": 0.06, "from_its_centre_to_the_untouched_film's_nearest_atom_Å": 2.16, "film's_largest_move_Å": "O 1.34", "film's_strain_energy_eV": 1.89, "part_of_that_which_stays_once_the_film_is_relaxed_without_the_gas_eV": 0.31, "film's_bonds_changed": "none", "gas's_atoms_from_its_centre_Å": "N -0.04 -0.05 -0.03; H 0.18 -0.29 0.94; H 0.85 0.11 -0.53; H -0.54 0.84 0.03", "film's_atoms_within_4_Å_of_that_centre": "Si -1.08 -1.41 -0.85; O 0.32 -1.59 -1.89; O -2.25 -1.06 0.39; O -2.02 -0.91 -2.10; O -0.07 2.07 2.24; O -0.45 3.03 -0.12; O 1.98 2.31 -0.45; O 0.82 -2.70 1.42; O -1.01 -2.99 -0.43; O -1.78 0.08 2.67; Si -2.62 -1.11 1.95; Si 0.79 3.15 -1.18; Si -1.04 1.33 3.33; O 0.58 2.57 -2.67; Si -0.21 3.49 1.45; O 2.92 -1.21 2.11; Si -0.09 -3.78 0.60; Si 0.44 -1.66 -3.47; Si 1.83 -2.29 2.61"}}, "cell 5": {"energy_above_the_free_gas_eV": {"r²SCAN+rVV10": -0.72, "rev-vdW-DF2": -0.73, "PBE0-D3(BJ)": -0.71, "r²SCAN": -0.54}, "r²SCAN+rVV10": {"zero-point_energy_above_the_free_gas's_eV": 0.16, "gas's_wavenumbers_per_cm": [180, 210, 220, 370, 730, 740, 1310, 1630, 1640, 3420, 3520, 3540], "gas's_bonds_Å": [1.021, 1.021, 1.023], "nearest_contacts_Å": "N···Si 2.03, H···O 2.23, N···O 2.48, N···O 2.51, N···O 2.52, H···O 3.15", "gas's_Bader_charge": 0.07, "from_its_centre_to_the_untouched_film's_nearest_atom_Å": 2.4, "film's_largest_move_Å": "Si 0.31", "film's_strain_energy_eV": 1.04, "film's_bonds_changed": "none", "gas's_atoms_from_its_centre_Å": "N 0.06 0.00 0.02; H -0.31 -0.94 -0.12; H -0.56 0.48 0.67; H 0.00 0.48 -0.87", "film's_atoms_within_4_Å_of_that_centre": "Si 2.00 -0.10 0.62; O 2.25 -0.71 -0.92; O 1.44 -1.13 1.80; O 1.88 1.53 0.84; O -2.46 1.63 0.91; O -3.00 1.15 -1.74; O 3.61 -0.21 1.07; O 1.69 -3.25 -0.86; Si 2.81 -2.16 -1.31; Si -3.08 2.18 -0.49; Si 1.97 2.63 2.01; O 0.60 2.57 2.85"}}}, "run_times": ["r²SCAN+rVV10 relaxation and vibrations of the free gas, in VASP (4 atoms): 650 s on 16 vCPUs (Intel Xeon).", "single points in r²SCAN+rVV10, then rev-vdW-DF2, then r²SCAN, then PBE0-D3(BJ), in VASP, 16 runs (4 to 112 atoms): 165 to 2,199 s each on 16 vCPUs (AMD EPYC, Intel Xeon).", "r²SCAN+rVV10 relaxation of the film alone, in VASP, 9 runs (108 atoms): 182 to 2,611 s each on 16 vCPUs (AMD EPYC, Intel Xeon).", "the search for sites and paths with the learned potential PET-MAD-S 1.6, 5 runs (112 atoms): 3,263 to 10,527 s each on 16 vCPUs (AMD EPYC).", "r²SCAN+rVV10 relaxation of the gas at a site, in VASP, 18 runs (112 atoms): 197 to 499 s each on 16 vCPUs (AMD EPYC, Intel Xeon).", "r²SCAN+rVV10 search for the saddle at a top, in VASP, 47 runs (112 atoms): 397 to 3,858 s each on 16 vCPUs (AMD EPYC, Intel Xeon).", "r²SCAN+rVV10 relaxations from both sides of the highest top, in VASP, 5 runs (112 atoms): 1,228 to 2,723 s each on 16 vCPUs (AMD EPYC, Intel Xeon).", "single points in r²SCAN+rVV10, in VASP, 10 runs (108 atoms): 272 to 408 s each on 16 vCPUs (AMD EPYC, Intel Xeon).", "r²SCAN+rVV10 vibrations of the gas in the held film, in VASP, 10 runs (112 atoms): 1,077 to 3,722 s each on 16 vCPUs (AMD EPYC, Intel Xeon)."]}